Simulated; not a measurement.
{"material": "amorphous SiO₂/largely crystalline HfO₂ with an oxide layer of Sr, at 3.6×10¹⁴ cations/cm²", "family": "thinner and thicker dipole layers between amorphous silica and largely crystalline hafnia", "design": {"dopant": "Sr", "codopant": null, "share": 50, "cations": 4}, "added_cations_1e14_per_cm2": {"Sr": 3.63}, "method": "Learned potentials made this structure. NEP89 quenched the two films, and PET-MAD relaxed them, and then, with every mass set to 25 u, melted the middle of the stack at 5000 K, held it at 3200 K for 4.5 ps, cooled it to 1400 K in 9 ps and then to 100 K, and relaxed it. r²SCAN at 500 eV (PAW, Γ point, dipole correction) then relaxed it for up to 12 steps, towards 0.12 eV/Å. Atoms tagged 0 stayed where the potentials put them, and those tagged 2 moved as one body. The undoped stacks' and crystalline oxides' values were calculated beforehand in the DFT code, with the same PAW files. A threshold shift is the vacuum step of a blank, which is the same stack with a layer of HfO₂, less this stack's. The blank's layer has as many cations as this one. What HSE06 adds to the blank is taken from a blank with eight. No cell was tested for whether bonds still join the silica to the hafnia.", "check_against_measurements": "At this dose the method failed its check. With La, Al and Y, mean shifts from the blank were 0.165 V off, where predicting no shift gives 0.166, though the three came out in the measured order. From the stack with no layer, which wasn't the check's zero, they were 0.05 V off. The measured values were interpolated or scaled from other doses, and the other elements and quantities are unchecked at this one. Measured with Sr alone, in other stacks: the most negative of five caps of unknown dose (Kirsch et al., Applied Physics Letters, 2008), whose shifts were 0.25 to 0.6 V in size (Sivasubramani et al., VLSI Symposium 2007).", "limits": "There is no silicon channel, gate metal or fixed charge, and the layer was put at the interface by hand. The potentials have no explicit long-range electrostatics. PET-MAD's energies favour large dipoles more than r²SCAN's do, so it probably exaggerates differences between layers. The slab's free faces can set its gap. The melt's height is fixed by an assumed volume for each oxide, which the added thickness mostly repeats.", "note": "This is one small glass. Its step scatters from glass to glass by 0.6 to 1.2 V, depending on the layer, so only the mean of many is a prediction. A state's shares are as the DFT code divides it among the atoms, and another division would give other shares.", "zero_of_the_shifts": "The blank only adds HfO₂ to HfO₂, which should shift nothing, yet its vacuum step lies 0.21 ± 0.05 V from that of the stack with no layer, for an unknown cause. So the zero of these shifts is unsure by about that much, and those from the blank were mostly more negative than the measured ones.", "threshold_shift_of_all_cells_V": {"mean": -0.639, "standard_error": 0.076, "cells": 128, "mean_from_the_stack_with_no_layer": -0.425}, "r2SCAN": {"vacuum_step_hafnia_less_silica_eV": -0.06, "slab_gap_eV": 3.822, "highest_filled_state_shares": {"O": 0.94, "Si": 0.0, "Hf": 0.05, "Sr": 0.01}, "lowest_empty_state_shares": {"O": 0.62, "Si": 0.38, "Hf": 0.0, "Sr": 0.0}, "threshold_shift_V": -0.862, "largest_force_left_eV_per_angstrom": 0.043, "dopants": {"Sr": {"effective_coordination_number": 5.23, "oxygen_bond_angstrom": 2.509, "share_of_its_oxygens_on_Si": 0.65, "share_of_its_oxygens_on_Hf": 0.85}}, "Si_O_Si_bridges": 41, "oxygens_on_one_Si": 14, "O_O_bonds": 0}, "structure_from_the_learned_potentials": {"cell_angstrom": [10.5, 10.5, 28.0], "elements": "O O Si Si Si O O O Si O O Si O O Si O Si O Si Si O O O O O Si O Si O O O O Si O Si Si O O Si O O O O Si O O O O O O Si O O Si O O O O O O Si O Si O Si Si O O O Si Si O O O O O O O Hf O O Hf O Hf O Hf Hf O Hf O Hf Hf O O Hf O O O Hf O O O O O O Hf O O Hf O O Hf O O Hf O Hf O Hf O Hf Hf Hf O Hf O Hf O O O Hf O O O O O O O O O Hf O O Hf Sr O Sr Sr O O Sr O", "tags": "11100011100110011011101000011110000000100010011110101111001111101011100022111121112122111221121122212221122111211111211112212211121212112211111211111111", "positions_angstrom": [[3.549, 9.762, 12.897], [10.117, 1.005, 10.109], [0.954, 6.851, 11.079], [5.177, 0.056, 6.942], [10.236, 8.836, 7.328], [8.065, 0.122, 8.642], [2.1, 5.119, 14.383], [3.057, 9.823, 10.151], [0.591, 0.708, 16.183], [1.141, 4.42, 7.722], [4.697, 5.555, 5.762], [10.451, 4.277, 12.219], [9.75, 10.311, 16.021], [2.021, 5.082, 5.357], [1.091, 3.98, 6.156], [1.896, 8.044, 11.588], [7.748, 0.244, 12.054], [6.965, 6.523, 6.905], [9.213, 10.227, 9.669], [4.889, 4.76, 9.595], [1.237, 6.426, 9.531], [5.476, 10.496, 8.505], [8.186, 6.62, 9.37], [4.266, 1.364, 6.543], [8.49, 2.088, 6.913], [3.159, 6.142, 5.888], [2.283, 10.496, 5.572], [3.708, 0.43, 9.168], [1.14, 5.415, 11.897], [4.177, 1.619, 10.115], [5.144, 6.084, 10.504], [9.384, 10.019, 6.532], [2.674, 8.983, 6.086], [4.204, 9.258, 6.663], [2.622, 1.268, 6.556], [8.585, 3.684, 6.569], [8.774, 4.814, 7.749], [2.877, 6.382, 7.475], [5.264, 2.129, 11.238], [6.706, 0.15, 6.336], [2.934, 7.616, 5.204], [1.292, 8.655, 6.917], [1.28, 0.211, 11.997], [8.154, 0.487, 7.064], [1.854, 2.555, 5.977], [8.398, 9.704, 10.977], [3.236, 4.678, 9.451], [5.508, 8.11, 12.091], [5.516, 3.62, 10.573], [9.471, 7.399, 7.136], [6.263, 0.138, 16.706], [7.084, 4.106, 5.978], [7.461, 6.397, 11.87], [0.097, 1.274, 11.625], [2.844, 3.099, 15.821], [5.306, 5.654, 13.167], [10.009, 3.853, 5.723], [5.543, 4.683, 8.126], [7.195, 10.1, 13.397], [9.895, 7.231, 11.262], [8.677, 6.219, 10.861], [0.795, 8.02, 14.384], [2.494, 9.579, 11.698], [2.164, 1.002, 8.115], [5.847, 6.566, 11.93], [2.068, 5.464, 8.538], [10.043, 4.131, 13.766], [6.676, 1.29, 11.366], [1.1, 3.534, 17.542], [8.352, 6.4, 7.768], [6.032, 5.204, 6.652], [10.206, 9.215, 8.909], [9.328, 3.381, 21.152], [1.822, 10.241, 20.533], [0.418, 1.01, 17.817], [6.505, 1.917, 20.463], [5.445, 0.16, 18.111], [9.173, 1.109, 12.492], [3.264, 8.642, 20.981], [9.152, 7.642, 17.456], [6.932, 1.617, 16.49], [9.262, 10.025, 18.095], [9.906, 8.725, 22.796], [5.915, 3.762, 20.075], [1.852, 1.646, 22.458], [3.033, 1.605, 20.795], [5.32, 8.842, 13.939], [4.884, 5.762, 19.913], [5.603, 5.951, 15.318], [4.082, 3.423, 20.947], [8.639, 1.462, 20.947], [2.086, 10.169, 18.326], [3.287, 8.694, 18.996], [6.763, 4.797, 21.692], [5.893, 10.338, 20.01], [5.231, 3.372, 18.172], [9.718, 7.075, 20.91], [7.165, 7.788, 22.723], [5.89, 6.661, 21.771], [6.659, 7.548, 14.719], [9.833, 10.216, 20.656], [1.457, 3.597, 20.658], [1.933, 8.693, 22.611], [7.729, 4.059, 19.136], [4.023, 7.482, 14.762], [0.579, 6.968, 22.371], [1.676, 6.857, 20.673], [5.271, 10.298, 15.442], [3.879, 6.751, 18.191], [2.66, 5.166, 18.862], [1.845, 5.072, 22.681], [0.896, 3.977, 15.49], [0.521, 1.902, 15.108], [7.771, 9.178, 19.289], [9.883, 3.292, 18.491], [0.455, 5.816, 16.332], [8.672, 5.285, 20.912], [9.04, 3.437, 16.723], [3.2, 3.553, 17.684], [0.47, 8.959, 18.47], [0.364, 6.788, 18.112], [2.976, 5.218, 20.972], [0.464, 3.43, 22.352], [4.087, 5.398, 16.681], [8.335, 8.584, 21.318], [9.848, 1.464, 22.64], [2.074, 6.957, 15.216], [9.985, 5.234, 19.142], [7.477, 9.526, 16.867], [7.332, 10.378, 21.316], [6.976, 3.675, 17.065], [9.869, 5.255, 22.693], [8.852, 1.486, 18.966], [5.349, 8.433, 20.534], [6.991, 5.739, 17.016], [2.178, 7.389, 17.229], [3.894, 6.808, 22.033], [4.26, 0.065, 21.219], [4.514, 2.296, 12.631], [7.387, 6.82, 20.152], [7.232, 7.473, 18.113], [2.037, 10.44, 16.269], [2.93, 1.601, 18.779], [0.64, 10.314, 22.246], [3.418, 1.154, 14.504], [5.416, 7.708, 17.44], [3.396, 4.432, 12.48], [8.987, 8.31, 14.826], [0.62, 2.815, 11.794], [6.384, 4.063, 15.216], [8.418, 2.191, 14.597], [9.271, 4.709, 11.167]]}, "structure_after_r2SCAN": {"cell_angstrom": [10.5, 10.5, 28.0], "elements": "O O Si Si Si O O O Si O O Si O O Si O Si O Si Si O O O O O Si O Si O O O O Si O Si Si O O Si O O O O Si O O O O O O Si O O Si O O O O O O Si O Si O Si Si O O O Si Si O O O O O O O Hf O O Hf O Hf O Hf Hf O Hf O Hf Hf O O Hf O O O Hf O O O O O O Hf O O Hf O O Hf O O Hf O Hf O Hf O Hf Hf Hf O Hf O Hf O O O Hf O O O O O O O O O Hf O O Hf Sr O Sr Sr O O Sr O", "tags": "11100011100110011011101000011110000000100010011110101111001111101011100022111121112122111221121122212221122111211111211112212211121212112211111211111111", "positions_angstrom": [[3.439, 9.94, 12.794], [10.098, 1.084, 10.023], [0.903, 6.947, 10.963], [5.177, 0.056, 6.942], [10.236, 8.836, 7.328], [8.065, 0.122, 8.642], [1.876, 5.516, 14.205], [3.013, 9.926, 10.116], [0.307, 1.124, 15.996], [1.141, 4.42, 7.722], [4.697, 5.555, 5.762], [10.377, 4.417, 12.052], [9.467, 10.733, 15.837], [2.021, 5.082, 5.357], [1.091, 3.98, 6.156], [1.832, 8.147, 11.484], [7.7, 0.41, 11.969], [6.965, 6.523, 6.905], [9.227, 10.261, 9.658], [4.877, 4.876, 9.585], [1.2, 6.502, 9.423], [5.476, 10.496, 8.505], [8.107, 6.706, 9.325], [4.266, 1.364, 6.543], [8.49, 2.088, 6.913], [3.159, 6.142, 5.888], [2.283, 10.496, 5.572], [3.689, 0.498, 9.132], [1.102, 5.493, 11.73], [4.177, 1.754, 9.978], [5.154, 6.265, 10.362], [9.384, 10.019, 6.532], [2.674, 8.983, 6.086], [4.204, 9.258, 6.663], [2.622, 1.268, 6.556], [8.585, 3.684, 6.569], [8.774, 4.814, 7.749], [2.877, 6.382, 7.475], [5.203, 2.252, 11.16], [6.706, 0.15, 6.336], [2.934, 7.616, 5.204], [1.292, 8.655, 6.917], [1.186, 0.336, 11.936], [8.154, 0.487, 7.064], [1.854, 2.555, 5.977], [8.404, 9.807, 10.985], [3.224, 4.737, 9.471], [5.5, 8.375, 11.917], [5.485, 3.772, 10.602], [9.471, 7.399, 7.136], [6.02, 0.529, 16.482], [7.084, 4.106, 5.978], [7.395, 6.537, 11.824], [0.023, 1.409, 11.546], [2.625, 3.454, 15.574], [5.146, 5.971, 13.034], [10.009, 3.853, 5.723], [5.543, 4.683, 8.126], [7.117, 10.325, 13.321], [9.846, 7.32, 11.176], [8.602, 6.332, 10.813], [0.651, 8.455, 14.147], [2.381, 9.694, 11.624], [2.164, 1.002, 8.115], [5.78, 6.812, 11.803], [2.068, 5.464, 8.538], [9.868, 4.415, 13.569], [6.626, 1.429, 11.257], [0.873, 3.95, 17.326], [8.352, 6.4, 7.768], [6.032, 5.204, 6.652], [10.206, 9.215, 8.909], [9.025, 3.834, 20.919], [1.52, 10.695, 20.3], [0.147, 1.443, 17.626], [6.187, 2.359, 20.23], [5.16, 0.572, 17.86], [9.089, 1.312, 12.389], [2.962, 9.095, 20.748], [8.896, 8.038, 17.234], [6.724, 1.988, 16.278], [8.983, 10.467, 17.908], [9.604, 9.178, 22.563], [5.619, 4.209, 19.858], [1.55, 2.1, 22.225], [2.731, 2.058, 20.562], [5.204, 9.15, 13.762], [4.584, 6.209, 19.687], [5.402, 6.337, 15.21], [3.779, 3.877, 20.714], [8.337, 1.915, 20.714], [1.811, 10.594, 18.125], [3.012, 9.13, 18.771], [6.461, 5.251, 21.459], [5.593, 10.795, 19.782], [4.977, 3.776, 17.958], [9.416, 7.528, 20.678], [6.863, 8.241, 22.49], [5.587, 7.115, 21.538], [6.513, 7.871, 14.586], [9.53, 10.67, 20.423], [1.155, 4.05, 20.425], [1.631, 9.146, 22.378], [7.45, 4.496, 18.951], [3.862, 7.813, 14.583], [0.276, 7.421, 22.138], [1.374, 7.31, 20.44], [5.06, 10.662, 15.205], [3.608, 7.179, 17.978], [2.37, 5.61, 18.63], [1.543, 5.525, 22.448], [0.658, 4.386, 15.297], [0.266, 2.303, 14.917], [7.48, 9.619, 19.066], [9.672, 3.726, 18.306], [0.22, 6.247, 16.11], [8.37, 5.738, 20.68], [8.817, 3.848, 16.538], [2.966, 3.984, 17.434], [0.184, 9.384, 18.266], [0.118, 7.222, 17.904], [2.674, 5.671, 20.739], [0.162, 3.883, 22.119], [3.803, 5.784, 16.493], [8.033, 9.038, 21.085], [9.546, 1.918, 22.407], [1.876, 7.358, 15.014], [9.716, 5.674, 18.914], [7.21, 9.902, 16.668], [7.03, 10.831, 21.083], [6.756, 4.045, 16.902], [9.566, 5.709, 22.46], [8.563, 1.936, 18.737], [5.047, 8.886, 20.301], [6.746, 6.114, 16.867], [1.924, 7.846, 17.009], [3.592, 7.261, 21.8], [3.958, 0.519, 20.986], [4.422, 2.379, 12.536], [7.082, 7.278, 19.912], [6.974, 7.918, 17.866], [1.736, 10.829, 16.078], [2.67, 2.026, 18.55], [0.338, 10.768, 22.013], [3.118, 1.375, 14.344], [5.148, 8.069, 17.159], [3.347, 4.562, 12.576], [8.826, 8.662, 14.663], [0.552, 2.944, 11.712], [6.143, 4.43, 15.063], [8.173, 2.577, 14.395], [9.194, 4.809, 10.997]]}, "run_times": ["melt and quench of 2 cells with the learned potential PET-MAD, 64 runs (152 atoms): 2,214 to 6,472 s each on 4 vCPUs (AMD EPYC, Intel Xeon).", "r²SCAN relaxation, 128 runs (152 atoms): 79 to 532 s each on 16 vCPUs (AMD EPYC, Intel Xeon).", "HSE06 single point, 4 runs (152 atoms): 392 to 471 s each on 16 vCPUs (AMD EPYC)."]}